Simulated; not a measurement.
{"formula": "CrMnNi14", "space_group": "P4/mmm", "property": "magnetic ground state among collinear orders", "method": {"name": "r²SCAN", "program": "dft", "known_error": "On metals of V to Ni other than oxides and halides in our tests, it told rightly whether a magnet has a net moment or is an antiferromagnet in 82 of 96, made strong magnets' net moments 14% too large on average, and gave moments to 13 of 22 that have no magnetic order. Its competing phases and elements may have used any of our builds. Put on one zero, their energies agreed within 0.13 meV per atom in nine of ten, but about one magnetic run in fifty ended in another state."}, "notes": ["The moments are spins alone, and a site's is that within a sphere whose radius is about 0.4 of its atom's shortest bond.", "A label such as Ni1 counts that element's sites, in the structure's order.", "Moments that are too large can reverse the polarisation's sign, as they do in iron.", "r²SCAN puts the magnetic metals Cr, Fe and Co too low in energy beside many of their compounds, so one that has been made can seem unstable, most of all where that element is among its competing phases.", "In our tests r²SCAN made most magnetic metals' net moments too large, a few by over half. A weak moment can be several times too large, and even a large one may not be real."], "caution": "Some of these results are doubtful; see the notes after them.", "structure": {"cell": {"a": 4.966, "c": 7.047}, "sites": [["Cr", "1a", 0, 0, 0], ["Mn", "1c", 0.5, 0.5, 0], ["Ni", "1b", 0, 0, 0.5], ["Ni", "1d", 0.5, 0.5, 0.5], ["Ni", "2e", 0, 0.5, 0.5], ["Ni", "2f", 0, 0.5, 0], ["Ni", "8r", 0.2496, 0.2496, 0.2563]], "relaxed_in": "r²SCAN", "starting_structure": "a calculated one from the Alexandria database"}, "values": {"magnetic_order": "ferromagnetic", "kind_of_order_is_decided_in_this_method": false, "net_moment_μB_per_formula_unit": 16.11, "magnetisation_T": 1.08, "site_moments_μB": {"Cr": 2.64, "Mn": 3.6, "Ni1": 0.91, "Ni2": 0.8, "Ni3": 0.77, "Ni4": 0.71, "Ni5": 0.74}, "spin_polarisation_at_fermi_level_percent": -45, "list_of_orders": [{"order": "parallel spins", "energy_meV_per_magnetic_atom": 0}, {"order": "Cr opposed to Mn (spins opposed in all of the Cr–Mn pairs at 3.51 Å, none of the Cr–Cr pairs at 4.97 Å and none at 7.05 Å)", "energy_meV_per_magnetic_atom": 3.6}, {"order": "spins opposed in half of the Cr–Mn pairs at 3.51 Å, all of the Cr–Cr pairs at 4.97 Å and none at 7.05 Å", "energy_meV_per_magnetic_atom": 6.0}]}, "ground_state": {"method": "r²SCAN", "program": "dft", "energy_above_hull_meV_per_atom": 29}, "notes_on_the_results": {"notes": ["By their coarse meshes of k-points, the list's energies can be several meV off.", "The polarisation is averaged over about 0.1 eV, and is negative since it favours the minority spin.", "The magnetic order is undecided, since the lowest states are too close to rank with confidence. One of them has a net moment of 9.3 μB per formula unit, and the values are for another.", "This is the lowest state found from 12 collinear starts. The list's distances and energies, per Cr or Mn or Ni atom, are from rougher runs with fewer k-points, on the structure relaxed from parallel spins. With the two compared states relaxed and with the full k-points, the best other state lies 2.7 meV per Cr or Mn or Ni atom higher. The list leaves out further states, from +16.4 up."]}}